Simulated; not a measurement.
{"material": "amorphous Ca₀.₆Y₀.₄O₁.₂ on GaN", "family": "amorphous insulators on GaN and silicon carbide", "design": {"channel": "GaN", "host": "Ca", "guest": "Y", "share": 0.4, "nitrogen": 0}, "what": "one cell of amorphous Ca₀.₆Y₀.₄O₁.₂", "formula": "Ca30Y20O60", "method": "Quenched from the melt with the learned potential PET-MAD, which also gave the vibrations, and relaxed with its cell in r²SCAN (our DFT code). The gap with vibrations is from one snapshot, so its difference from the gap at rest is noisy. A gap is at Γ. It passes over one filled level for every 20 anions, and up to as many empty ones that are spread over fewer than ten atoms. The optical permittivity is from r²SCAN in VASP.", "check_against_measurements": {"summary": "Barriers for holes were compared with 18 photoemission values from three groups, mostly of simple oxides on GaN. A change of insulator within one group's values was 0.63 eV off, against 1.03 eV for predicting no change, but among the metal oxides alone it was hardly better than predicting no change. Barriers for electrons failed the same check (1.6 eV off, no better than no change), and oxynitrides, the interface's own dipole and the other properties are unchecked.", "properties": {"barrier for holes": {"bar": "missed, with an error in a change of 0.63 eV, where 0.5 was allowed and predicting no change gives 1.03", "least_change_taken_as_resolved": "0.65 eV"}}, "failed": {"barrier for electrons": "an error in a change of 1.63 eV, against a bar of 0.50 and 1.60 for predicting no change"}}, "known_limit": "Against 12 measured cases on GaN and SiC, ten of this method's conduction edges were within about 0.8 eV, as often high as low. MgO's was about 3 eV too low, and that of an oxide of Al and Ti 1.5 eV too high. So a change in the barrier for electrons between insulators was no better than predicting none.", "caveats": ["By our own rule, a cell is partly crystallised if its cations' strongest Bragg peak is over half a perfect crystal's. Glassy ones have 0.15 to 0.4 of it, and some lie between.", "The hybrid's gaps of these glasses can miss those of real films by about 2 eV either way. Silica's is 9.9 eV against a measured 8.9 (Afanas'ev and Stesmans, 2000), and MgO's barriers on GaN are 2.3 eV for holes and 0.1 for electrons, against a measured 1.2 and 2.8 (Supardan and colleagues, 2019)."], "quench_ps": 13.8, "partly_crystallised": false, "density_g_cm3": 3.573, "optical_permittivity_zz": 3.349, "gap_ev": {"r2scan": 3.245, "hse06": 4.228, "dielectric_dependent_pbe0": 5.372, "dielectric_dependent_pbe0_with_vibrations": 5.104}, "cations": {"Ca": {"anions_around": 5.233, "median_bond_angstrom": 2.365}, "Y": {"anions_around": 5.45, "median_bond_angstrom": 2.238}}, "largest_force_left_ev_angstrom": 0.041, "structure_from_learned_potential": {"lattice_angstrom": [[12.268, 0.0, 0.0], [0.0, 12.268, 0.0], [0.0, 0.0, 12.268]], "sites_fractional": [["Y", 0.4751, 0.6591, 0.3017], ["O", 0.2842, 0.2054, 0.6943], ["Y", 0.8429, 0.0507, 0.1481], ["Ca", 0.2099, 0.8091, 0.7495], ["Ca", 0.6785, 0.7534, 0.5092], ["Y", 0.4376, 0.7013, 0.9945], ["O", 0.9928, 0.5577, 0.6377], ["Ca", 0.8884, 0.2077, 0.8937], ["Ca", 0.6032, 0.1232, 0.1371], ["O", 0.6562, 0.1544, 0.7186], ["Ca", 0.7881, 0.3214, 0.1404], ["O", 0.0429, 0.7914, 0.8181], ["Y", 0.6695, 0.6799, 0.7864], ["Ca", 0.158, 0.0246, 0.2701], ["Ca", 0.4887, 0.87, 0.7392], ["Ca", 0.6516, 0.3428, 0.7873], ["O", 0.0227, 0.0834, 0.1443], ["Y", 0.9706, 0.7383, 0.9742], ["Ca", 0.1906, 0.2497, 0.841], ["O", 0.42, 0.0328, 0.7921], ["O", 0.2436, 0.0124, 0.0994], ["O", 0.8401, 0.7439, 0.1091], ["O", 0.5315, 0.0635, 0.3148], ["Ca", 0.3823, 0.4218, 0.1059], ["O", 0.774, 0.1753, 0.0301], ["O", 0.0746, 0.8123, 0.1122], ["Ca", 0.3982, 0.4678, 0.8103], ["O", 0.3534, 0.7343, 0.4094], ["O", 0.1772, 0.441, 0.48], ["O", 0.4246, 0.0862, 0.5436], ["O", 0.6451, 0.9377, 0.5358], ["O", 0.3982, 0.4941, 0.272], ["O", 0.7587, 0.6336, 0.6348], ["Y", 0.389, 0.1423, 0.3835], ["Y", 0.7325, 0.6156, 0.0543], ["Ca", 0.4639, 0.916, 0.4688], ["O", 0.4547, 0.0397, 0.0628], ["Y", 0.8372, 0.4774, 0.6264], ["O", 0.8338, 0.4743, 0.0529], ["O", 0.8712, 0.4567, 0.4528], ["Ca", 0.0867, 0.261, 0.1305], ["O", 0.0563, 0.5852, 0.0047], ["Y", 0.3415, 0.9813, 0.9365], ["O", 0.3914, 0.3147, 0.4298], ["Y", 0.2567, 0.3933, 0.3311], ["Ca", 0.7063, 0.8091, 0.2347], ["Y", 0.7376, 0.99, 0.6804], ["O", 0.5906, 0.5199, 0.7948], ["Y", 0.4779, 0.1657, 0.6902], ["O", 0.3766, 0.5222, 0.6317], ["Ca", 0.4321, 0.9192, 0.2182], ["O", 0.3108, 0.9776, 0.3604], ["O", 0.8171, 0.7093, 0.3682], ["Ca", 0.803, 0.2252, 0.6375], ["O", 0.3822, 0.7422, 0.1547], ["O", 0.6409, 0.6227, 0.2072], ["Ca", 0.2704, 0.0357, 0.6533], ["O", 0.6114, 0.716, 0.9627], ["O", 0.8813, 0.8868, 0.6423], ["O", 0.9531, 0.3318, 0.2267], ["O", 0.362, 0.5457, 0.9763], ["O", 0.5584, 0.8199, 0.3373], ["O", 0.3619, 0.8135, 0.8795], ["Ca", 0.9514, 0.9705, 0.4909], ["O", 0.0628, 0.8927, 0.366], ["O", 0.2186, 0.4256, 0.7934], ["O", 0.2413, 0.2076, 0.2677], ["Y", 0.7033, 0.0381, 0.3842], ["O", 0.7092, 0.3882, 0.2908], ["Ca", 0.9272, 0.716, 0.695], ["Ca", 0.1917, 0.6702, 0.1648], ["Ca", 0.2031, 0.845, 0.4736], ["Y", 0.7381, 0.5473, 0.3549], ["O", 0.5395, 0.7066, 0.6482], ["O", 0.5829, 0.573, 0.441], ["Ca", 0.7318, 0.8819, 0.9635], ["Y", 0.3706, 0.6877, 0.5729], ["O", 0.1093, 0.9536, 0.6164], ["Ca", 0.8469, 0.2861, 0.3687], ["O", 0.0513, 0.6329, 0.2822], ["Ca", 0.1831, 0.4582, 0.9702], ["O", 0.8242, 0.1209, 0.491], ["O", 0.669, 0.8704, 0.7894], ["O", 0.8332, 0.9376, 0.3074], ["Ca", 0.5321, 0.3735, 0.3239], ["Y", 0.0025, 0.9636, 0.7623], ["O", 0.1874, 0.4447, 0.1652], ["Ca", 0.9968, 0.4977, 0.1637], ["O", 0.6914, 0.9558, 0.1197], ["O", 0.1674, 0.0062, 0.8623], ["Y", 0.5587, 0.5028, 0.6119], ["O", 0.841, 0.3586, 0.777], ["O", 0.0362, 0.3136, 0.9525], ["Y", 0.956, 0.7861, 0.2695], ["O", 0.3503, 0.8644, 0.6191], ["Ca", 0.1673, 0.5275, 0.6548], ["O", 0.9188, 0.9404, 0.957], ["O", 0.889, 0.0984, 0.7456], ["O", 0.8331, 0.6567, 0.8765], ["Ca", 0.932, 0.47, 0.8997], ["Ca", 0.0297, 0.5482, 0.4471], ["Ca", 0.3151, 0.3496, 0.5943], ["O", 0.2827, 0.284, 0.0021], ["O", 0.6883, 0.3808, 0.6028], ["O", 0.4829, 0.3406, 0.7071], ["Y", 0.0848, 0.9696, 0.0266], ["O", 0.1959, 0.6994, 0.6084], ["O", 0.7553, 0.1581, 0.2585], ["O", 0.4758, 0.2719, 0.1759], ["Y", 0.3414, 0.1705, 0.1172]]}, "structure_after_r2scan": {"lattice_angstrom": [[12.176, -0.024, 0.004], [-0.024, 12.45, 0.117], [0.004, 0.117, 12.081]], "sites_fractional": [["Y", 0.4733, 0.6557, 0.2958], ["O", 0.2863, 0.2021, 0.6938], ["Y", 0.8427, 0.0517, 0.1414], ["Ca", 0.2121, 0.8122, 0.7442], ["Ca", 0.6762, 0.7563, 0.5077], ["Y", 0.4306, 0.698, 0.9914], ["O", 0.992, 0.561, 0.6472], ["Ca", 0.8927, 0.208, 0.892], ["Ca", 0.6033, 0.1222, 0.1367], ["O", 0.6587, 0.1537, 0.7179], ["Ca", 0.7869, 0.3228, 0.1403], ["O", 0.0467, 0.7932, 0.8217], ["Y", 0.6661, 0.6778, 0.7854], ["Ca", 0.1564, 0.0285, 0.2742], ["Ca", 0.4897, 0.8654, 0.7331], ["Ca", 0.6545, 0.3393, 0.7881], ["O", 0.0237, 0.0831, 0.1426], ["Y", 0.9773, 0.7331, 0.9785], ["Ca", 0.1897, 0.2487, 0.8396], ["O", 0.4206, 0.0255, 0.7805], ["O", 0.2491, 0.0042, 0.1068], ["O", 0.8373, 0.746, 0.1091], ["O", 0.5369, 0.0538, 0.3134], ["Ca", 0.3742, 0.4174, 0.1078], ["O", 0.7724, 0.1801, 0.0272], ["O", 0.0755, 0.8106, 0.118], ["Ca", 0.4003, 0.4617, 0.8138], ["O", 0.3185, 0.7142, 0.3844], ["O", 0.1741, 0.442, 0.4841], ["O", 0.4323, 0.0949, 0.5371], ["O", 0.6518, 0.9397, 0.5364], ["O", 0.3926, 0.494, 0.2695], ["O", 0.7571, 0.6316, 0.6328], ["Y", 0.3947, 0.1496, 0.372], ["Y", 0.7308, 0.617, 0.0532], ["Ca", 0.4747, 0.9317, 0.4661], ["O", 0.4551, 0.049, 0.0549], ["Y", 0.8377, 0.4781, 0.628], ["O", 0.8286, 0.4769, 0.0557], ["O", 0.8736, 0.46, 0.4527], ["Ca", 0.0822, 0.2623, 0.1337], ["O", 0.0467, 0.5758, 0.9939], ["Y", 0.3441, 0.9806, 0.9315], ["O", 0.386, 0.3148, 0.4319], ["Y", 0.2509, 0.39, 0.3337], ["Ca", 0.6994, 0.8113, 0.2361], ["Y", 0.7411, 0.9911, 0.6832], ["O", 0.5964, 0.5147, 0.798], ["Y", 0.48, 0.167, 0.6885], ["O", 0.3761, 0.5259, 0.6329], ["Ca", 0.4262, 0.9239, 0.2133], ["O", 0.3137, 0.9824, 0.3604], ["O", 0.8093, 0.711, 0.3681], ["Ca", 0.8067, 0.2248, 0.6368], ["O", 0.3879, 0.7502, 0.1523], ["O", 0.6373, 0.625, 0.2074], ["Ca", 0.2769, 0.0378, 0.6424], ["O", 0.6051, 0.7123, 0.9606], ["O", 0.885, 0.8885, 0.6464], ["O", 0.9511, 0.3353, 0.228], ["O", 0.3615, 0.5417, 0.9755], ["O", 0.5519, 0.8075, 0.3515], ["O", 0.3619, 0.8147, 0.8754], ["Ca", 0.9573, 0.9703, 0.4945], ["O", 0.0644, 0.8883, 0.3656], ["O", 0.2216, 0.4196, 0.7897], ["O", 0.2359, 0.2038, 0.269], ["Y", 0.7124, 0.0416, 0.3843], ["O", 0.706, 0.3904, 0.292], ["Ca", 0.9239, 0.7173, 0.702], ["Ca", 0.2081, 0.7081, 0.223], ["Ca", 0.2056, 0.8478, 0.4746], ["Y", 0.7363, 0.5473, 0.3558], ["O", 0.5373, 0.7033, 0.6453], ["O", 0.5738, 0.5643, 0.4366], ["Ca", 0.7381, 0.8736, 0.9637], ["Y", 0.3707, 0.6847, 0.557], ["O", 0.1152, 0.9516, 0.6176], ["Ca", 0.8459, 0.291, 0.3707], ["O", 0.0469, 0.635, 0.2871], ["Ca", 0.1803, 0.4579, 0.9682], ["O", 0.8322, 0.1208, 0.4919], ["O", 0.6703, 0.8672, 0.788], ["O", 0.8333, 0.9378, 0.3046], ["Ca", 0.5278, 0.3827, 0.3308], ["Y", 0.0052, 0.9643, 0.7674], ["O", 0.1831, 0.427, 0.1632], ["Ca", 0.0032, 0.501, 0.1657], ["O", 0.6901, 0.9562, 0.1154], ["O", 0.1696, 0.0085, 0.8664], ["Y", 0.5586, 0.5015, 0.6137], ["O", 0.8424, 0.3552, 0.7758], ["O", 0.0368, 0.3147, 0.9514], ["Y", 0.9499, 0.7864, 0.2703], ["O", 0.3559, 0.8619, 0.6029], ["Ca", 0.1689, 0.5313, 0.6587], ["O", 0.921, 0.944, 0.9578], ["O", 0.8941, 0.0987, 0.745], ["O", 0.831, 0.6637, 0.8777], ["Ca", 0.9267, 0.4688, 0.9004], ["Ca", 0.0309, 0.5535, 0.4532], ["Ca", 0.3128, 0.3518, 0.5995], ["O", 0.2908, 0.2837, 0.9944], ["O", 0.6895, 0.3806, 0.5997], ["O", 0.4841, 0.3403, 0.7073], ["Y", 0.0878, 0.9665, 0.0308], ["O", 0.2011, 0.6998, 0.6079], ["O", 0.7589, 0.1598, 0.2564], ["O", 0.4653, 0.2623, 0.1945], ["Y", 0.3374, 0.1686, 0.1139]]}, "run_times": ["r²SCAN and HSE06 on the channel's crystal in our DFT code (4 atoms): 11 s on 16 vCPUs (Intel Xeon).", "melt, quench and vibrations of the glass with PET-MAD, 6 runs (110 atoms): 2,236 to 2,325 s each on 4 vCPUs (AMD EPYC).", "r²SCAN relaxation of the glass in our DFT code, 6 runs (110 atoms): 191 to 569 s each on 16 vCPUs (Intel Xeon).", "levels of the glass in our DFT code, once with HSE06 and twice with dielectric-dependent PBE0, 6 runs (110 atoms): 421 to 804 s each on 16 vCPUs (Intel Xeon).", "melt and quench of the insulator on the channel with PET-MAD, 10 runs (287 atoms): 636 to 1,698 s each on 16 vCPUs (AMD EPYC, Intel Xeon).", "r²SCAN relaxation of the stack in our DFT code, 10 runs (377 atoms): 643 to 1,570 s each on 16 vCPUs (Intel Xeon)."]}